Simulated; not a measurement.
{"formula": "BiCrWO6", "space_group": "P4_2nm", "property": "Bader charges", "method": {"name": "r²SCAN+U (U = 1 eV on Cr and 3 eV on W), with Bader's analysis of the density", "program": "our DFT code", "known_error": "In our tests on over 100 crystals, our DFT code's and VASP's mean charges of an element differed by 0.01 e in the median, and by about 0.3 e at most, in perchlorates, where our DFT code's match a calculation with all the electrons."}, "notes": ["Sites are numbered by element in the order of the structure's list, and are given only where an element's atoms differ by 0.05 e or more.", "A Bader charge is not an oxidation state: in a salt it's usually smaller, and in an alloy it also counts how the atoms share the space.", "Our own script averages the atoms' charges, and gives any maximum of the density on a bond between two like atoms of a non-metal or metalloid to those atoms.", "The values leave out spin–orbit coupling.", "The remaining notes are on the crystal's structure and ground state.", "In our tests on oxides, the gap in r²SCAN with a U missed measured ones by 0.5 eV on average, and was about as often too wide as too narrow.", "With spin–orbit coupling a gap in r²SCAN+U is usually too narrow, so it needn't be nearer the real one than the gap without.", "r²SCAN+U can choose the wrong magnetic order, or give one to a crystal that really has none."], "caution": "The crystal's structure or ground state is in some doubt; see the notes after the results.", "structure": {"cell": {"a": 4.826, "c": 9.546}, "sites": [["Bi", "2a", 0, 0, 0], ["Cr", "2a", 0, 0, 0.3264], ["W", "2a", 0, 0, 0.6625], ["O", "4c", 0.1691, 0.1691, 0.4958], ["O", "4c", 0.2074, 0.2074, 0.7929], ["O", "4c", 0.2154, 0.2154, 0.1778]], "relaxed_in": "r²SCAN+U (U = 1 eV on Cr and 3 eV on W)", "starting_structure": "a calculated one from the Alexandria database"}, "values": {"mean_charges_e": {"Bi": 2.07, "Cr": 1.93, "W": 3.16, "O": -1.19}, "charges_of_unlike_sites_e": {"O1": -1.22, "O2": -1.16, "O3": -1.21}, "mean_basin_volumes_Å3": {"Bi": 16.6, "Cr": 8.1, "W": 8.8, "O": 12.9}}, "ground_state": {"method": "r²SCAN+U", "program": "our DFT code", "energy_above_hull_meV_per_atom": 111, "magnetic_order": "antiferromagnetic"}, "notes_on_the_results": {"notes": ["The remaining notes are on the crystal's structure and ground state.", "The ground state's band edges weren't searched for again with spin–orbit coupling, so its gap with that may be too wide."]}, "run_times": {"this_property": ["Our DFT code, r²SCAN+U single point with Bader charges (36 atoms, 100 k-points, spin-polarised): 42 s on 16 vCPUs (AMD EPYC)."]}}